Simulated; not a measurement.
{"formula": "Rb2KNpSe4", "space_group": "P2/m", "property": "effective masses", "method": {"name": "r²SCAN+rVV10 without spin–orbit coupling or phonons, as the bare bands' conductivity masses, averaged over each edge's carriers at 300 K", "program": "The DFT code and BoltzTraP2 26.3.1"}, "notes": ["A carrier's mass is the harmonic mean over directions.", "The distance to the next band is the least at one k-point, among the states within 0.1 eV of the edge.", "The moments are held in their order, which a real crystal may have lost at 300 K. Another order, even of nearly the same energy, can halve or double a heavy mass.", "Values are capped at 50 mₑ. A heavier mass is only rough, and the interpolation's noise can make it far too light.", "In reality an actinide's 5f bands are much changed by spin–orbit coupling and by correlation, which are left out, so the figures for any edge that is made of them are only a rough guide.", "The remaining notes are on the crystal's structure and ground state.", "A partly filled 5f shell has several states in r²SCAN, and a calculation can end in one that is up to 0.1 eV per atom above the lowest, with another gap and another ranking of the magnetic orders.", "The ground state's moments on neptunium are the spins alone, without the orbital moments that spin–orbit coupling brings. The real moments on neptunium, and their order, may be quite different, or they may vanish.", "r²SCAN puts the filled 5f levels of neptunium too high and the empty ones too low, so the real gap may be much wider than r²SCAN's.", "r²SCAN+rVV10 can choose the wrong magnetic order, or give one to a crystal that really has none."], "caution": "Some of these results are doubtful; see the notes after them.", "values": {"electron_mass_mₑ": 3.2, "electron_masses_by_direction_mₑ": {"along b": 1.6, "along [10−1]": 3.2, "at 2° from [101]": "over 50"}, "electron_density_of_states_mass_mₑ": 3.7, "effective_density_of_conduction_states_at_300_K_per_cm3": 1.8e+20, "distance_to_the_next_conduction_band_of_its_spin_eV": 0.08, "hole_mass_mₑ": 4.3, "hole_masses_by_direction_mₑ": {"along b": 1.7, "at 6° from [101]": 13, "at 8° from [10−1]": 33}, "hole_density_of_states_mass_mₑ": 4.8, "effective_density_of_valence_states_at_300_K_per_cm3": 2.6e+20, "distance_to_the_next_valence_band_of_its_spin_eV": 0.02}, "structure": {"cell": {"a": 7.856, "b": 4.345, "c": 8.172, "beta": 107.94}, "sites": [["Rb", "1a", 0, 0, 0], ["Rb", "1e", 0.5, 0.5, 0], ["K", "1f", 0, 0.5, 0.5], ["Np", "1g", 0.5, 0, 0.5], ["Se", "2m", 0.289, 0, 0.699], ["Se", "2n", 0.2976, 0.5, 0.3025]], "relaxed_in": "r²SCAN+rVV10", "starting_structure": "a calculated one from the Alexandria database"}, "ground_state": {"method": "r²SCAN+rVV10", "program": "dft", "energy_above_hull_meV_per_atom": 78, "magnetic_order": "antiferromagnetic"}, "notes_on_the_results": {"notes": ["Electrons: 1.59 mₑ along b, 3.21 along [10−1] and 170 at 2° from [101], with a harmonic mean of 3.17. Their density-of-states mass, with all bands and valleys, is 3.73 mₑ. At the edge's own wavevector, the next band of its spin lies 0.20 eV higher. Among the states within 0.1 eV of the edge, that vertical distance falls to about 0.08 eV.", "The magnetic cell is twice as large as the crystal's primitive cell. That folds the bands, so the next band can be the same one, brought from another wavevector."], "on_the_method": {"known_error": "We have no test on magnets or on bands as narrow as its electrons' and holes', whose masses depend strongly on the functional, and whose real carriers often hop as small polarons."}}, "run_times": {"this_property": ["r²SCAN+rVV10 single point with band energies, 7 runs (16 atoms, 80 k-points, spin-polarised): from 3.5 min (bands at 39 k-points) to 13 min (bands at 320 k-points) on 16 vCPUs (Intel Xeon), summing to 48 min.", "BoltzTraP2, band interpolation and Boltzmann transport (16 atoms, 16 bands, 407 irreducible k-points): 20 s on 4 vCPUs (AMD EPYC).", "Together these used 13 vCPU-hours."]}}